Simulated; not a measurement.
{"formula": "Nb0.25Mn0.75NiP", "space_group": "Pnma", "property": "random alloy", "of": {"alloy": "Nb1-xMnxNiP", "x": 0.75}, "method": {"name": "r²SCAN on a special quasirandom cell of 60 atoms, at 0 K and without the entropy of mixing", "program": "The DFT code, and icet 4.0 for the arrangement", "known_error": "We have no test on such alloys, and in our tests on eight alloys of two metals, the mixing energy missed the measured or fitted one by 17 meV per atom on average, and by 48 in Cu–Au."}, "notes": ["The cell's spins were started in the antiferromagnetic order that was found for MnNiP. No other start was tried, so a lower state may exist, and a real alloy's spins may be disordered. The mixing energy is taken from each end member's own lowest state, which for NbNiP has no moments.", "In our tests on metals, r²SCAN made strong magnets' moments 14% too large on average, and gave moments to many that have no magnetic order, which can also shift a mixing energy.", "Without a U, r²SCAN's gap in a compound with moments on an open d shell can be several times too narrow, or missing."], "structure": {"cell": {"a": 5.979, "b": 3.601, "c": 6.843}, "sites": [[{"Nb": 0.25, "Mn": 0.75}, "4c", 0.0287, 0.25, 0.1725], ["Ni", "4c", 0.1427, 0.25, 0.5631], ["P", "4c", 0.2662, 0.25, 0.8756]], "relaxed_in": "r²SCAN", "starting_structure": "one between the relaxed NbNiP and MnNiP, both begun in the structure of NbNiP, which is a calculated one from the Materials Project"}, "values": {"mixing_energy_meV_per_atom": 9.6, "interaction_parameter_eV_per_shared_site": 0.153, "formation_energy_eV_per_atom": -0.698, "net_spin_moment_μB_per_atom": null, "mean_sizes_of_spin_moments_in_atomic_spheres_μB": {"Mn": 3.54, "Nb": 0.05}, "density_g_per_cm3": 6.95, "volume_Å3_per_atom": 12.28, "volume_above_vegards_law_percent": 1.1}, "ground_state": {"method": "r²SCAN", "program": "dft", "energy_above_hull_meV_per_atom": 10}, "notes_on_the_results": {"notes": ["The mixing energy takes the end members on the cell's own k-points, and would be 9.5 meV per atom with them on their usual meshes. In our tests on small cells of metals, the k-points left errors of up to 4 meV per atom in the mixing energy.", "The cell's net moment of 0.06 μB per atom doesn't count as a value, since it depends on how this one arrangement shares the atoms between the two directions of spin.", "The structure is the supercell's average, in NbNiP's symmetry, and the atoms lie up to 0.08 Å from its sites. A learned potential took the relaxation's first steps, and DFT finished it.", "The formation energy is relative to antiferromagnetic δ-Mn (lower in r²SCAN than its usual form), bcc Nb, ferromagnetic fcc Ni and black P (measured enthalpies usually start from red P or else from white P, which lies higher)."]}, "run_times": {"this_property": ["r²SCAN single point, 5 runs (12 atoms): from 11 s (224 k-points, spin-polarised, light settings) to 27 s (588 k-points) on 4 vCPUs, summing to 90 s.", "r²SCAN relaxation (12 atoms, 240 k-points, 6 steps): 16 s on 4 vCPUs (AMD EPYC 9R45).", "r²SCAN single point with band energies, 3 runs (12 atoms, 320 k-points): from 16 s (bands at 33 k-points) to 80 s (bands at 256 k-points) on 4 vCPUs, summing to 2.1 min.", "r²SCAN single point with band energies (12 atoms, 320 k-points, bands at 765 k-points): 15 s on 16 vCPUs (AMD EPYC).", "The learned potential PET-OMat, first guess at the structure, which DFT may not use (12 atoms): 14 s on 4 vCPUs (AMD EPYC).", "r²SCAN single point, 9 runs (12 atoms, spin-polarised): from 14 s (72 k-points) to 25 s (224 k-points, light settings) on 4 vCPUs (AMD EPYC), summing to 2.9 min.", "r²SCAN single point, 17 runs: from 8 s (12 atoms, 224 k-points, spin-polarised, light settings) to 7.9 min (60 atoms, 150 k-points, spin-polarised) on 16 vCPUs (AMD EPYC), summing to 14 min.", "r²SCAN relaxation, 7 runs (spin-polarised): from 9 s (12 atoms, 108 k-points, 2 steps) to 5.9 min (60 atoms, 60 k-points, 5 steps) on 16 vCPUs (AMD EPYC), summing to 8.3 min.", "r²SCAN single point with band energies (12 atoms, 600 k-points, bands at 435 k-points, spin-polarised): 29 s on 16 vCPUs (AMD EPYC).", "The learned potential PET-OMat, relaxations of the shaken end members, with the choice of their supercell (60 atoms): 28 s on 4 vCPUs (Intel Xeon).", "icet and the learned potential PET-OMat, search for a special quasirandom structure, and its relaxation to start DFT from (60 atoms): 35 s on 4 vCPUs (Intel Xeon).", "Together these used 6.6 vCPU-hours.", "Its runs, timed or not, include those on its pure end members."]}}